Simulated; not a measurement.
{"formula": "NaLi2PO4", "space_group": "Pnma", "property": "large polarons", "method": {"name": "r²SCAN, by Fröhlich's model and Feynman's solution of it, from the band masses, the Born charges and the vibrations at Γ", "program": "dft", "known_error": "In our tests on six simple semiconductors and halides, the electrons' coupling lay within 20% of the value that follows from measurements in five (listed by Devreese, arXiv:cond-mat/0004497) and was half of it in CuCl (whose measured phonon we took from memory), and holes, edges of d or f bands and compounds of Pb, Bi or Po weren't tested."}, "notes": ["Masses are in electron masses, at the polar phonons' energy from each band edge, and α is the Fröhlich coupling. The model leaves out short-range forces, which can trap a carrier whatever its α.", "Here k is in the reciprocal vectors of the cell that is given.", "The remaining notes are on the crystal's structure and ground state.", "The gap in r²SCAN is typically 20 to 30% too narrow, by our tests."], "structure": {"cell": {"a": 9.944, "b": 6.867, "c": 4.899}, "sites": [["Na", "4c", 0.1122, 0.25, 0.2389], ["Li", "8d", 0.1558, 0.0004, 0.7092], ["P", "4c", 0.4027, 0.25, 0.7023], ["O", "4c", 0.0562, 0.25, 0.7428], ["O", "4c", 0.3804, 0.25, 0.3888], ["O", "8d", 0.1618, 0.5657, 0.3251]], "relaxed_in": "r²SCAN", "starting_structure": "a measured one from the Crystallography Open Database"}, "values": {"electron_frohlich_coupling": 2.99, "electron_polaron_binding_meV": 202, "electron_polaron_mass_m_e": 1.1, "hole_frohlich_coupling": null, "hole_polaron_binding_meV": null, "hole_polaron_mass_m_e": null, "mean_longitudinal_polar_phonon_meV": 65}, "ground_state": {"method": "r²SCAN", "program": "dft", "energy_above_hull_meV_per_atom": 0, "magnetic_order": "none"}, "notes_on_the_results": {"notes": ["ε∞ is 2.38 and ε₀ is 6.20, and 1/ε∞ − 1/ε₀, as a mean over directions, is 0.256. The longitudinal polar modes that screen most lie between 22 and 140 meV. One mean stands for them only roughly.", "Electrons, at Γ: the conductivity mass is 0.57, and α uses ⟨√m⟩² = 0.57. Summed over the polar modes, α is 2.99, and with a mean phonon of 65 meV the length √(ħ/2mω) is 10.1 Å. The polaron is bound by 202 meV, and its mass is 1.1.", "Holes, at Γ: the conductivity mass is 4.2, and α uses ⟨√m⟩² = 4.7, over 2 bands. Summed over the polar modes, α is 8.60, and with a mean phonon of 65 meV the length √(ħ/2mω) is 3.5 Å. The polaron is bound by 699 meV, and its mass is 380. With the band's anisotropy, the coupling is taken to add to the polaron's mass as α = 9.61 would in a round band. The bands' mixing, which is left out, would make the polaron heavier. By direction and band, the masses run from about 2.8 to 16 or more, so one mass stands for them only roughly. The polaron's binding and mass are unsure, since so strongly coupled a carrier may well trap itself and hop, which a large polaron's model doesn't describe. None of these numbers for the holes counts as a value, since in r²SCAN another valley at the zone-boundary point k = (0, 0.5, 0.5), or a flat stretch of the band, lies within 0.05 eV of their edge, and the model leaves that out."]}, "run_times": {"this_property": ["r²SCAN DFPT Γ-point phonons, permittivity and Born charges with their ground state (32 atoms, 36 k-points, further k-points of its own for the field's response): 73 s on 16 vCPUs (Intel Xeon).", "r²SCAN single point with band energies (32 atoms, 36 k-points, bands at 56 k-points): 5 s on 16 vCPUs (AMD EPYC).", "r²SCAN single point with band energies, 3 runs (32 atoms, 36 k-points, bands at 4 k-points): 14 to 16 s each on 4 vCPUs (Intel Xeon), summing to 45 s.", "Together these used 24 vCPU-minutes."]}}